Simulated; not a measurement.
{"formula": "NaBiPaS4", "space_group": "Imma", "property": "refractive index and optical absorption", "method": {"name": "r²SCAN+rVV10 by independent particles, moved to HSE06's gap, without excitons, local fields, phonons or spin–orbit coupling", "program": "dft", "known_error": "In our test on PbTe, whose gap spin–orbit coupling nearly closes, this method falsely made it a solar cell of 28% efficiency."}, "notes": ["Spin–orbit coupling, which is left out, splits a partly filled f shell, and may change the gap and this spectrum markedly.", "The onsets share the error of HSE06's gap. We have no test on such magnets, and in our tests on four magnetic dioxides of actinides HSE06 missed the measured gap by 0.3 eV on average.", "The remaining notes are on the crystal's structure and ground state.", "Few compounds of Pa have been made, so a missing competing phase is likelier than usual.", "A partly filled 5f shell has several states in r²SCAN, and a calculation can end in one that is up to 0.1 eV per atom above the lowest, with another gap and another ranking of the magnetic orders.", "r²SCAN puts the filled 5f levels of protactinium too high and the empty ones too low, so the real gap may be much wider than r²SCAN's.", "The ground state's two gaps alone don't show whether spin–orbit coupling has inverted the bands.", "With spin–orbit coupling a gap in r²SCAN+rVV10 is usually too narrow, unless the bands are inverted, so it needn't be nearer the real one than the gap without.", "r²SCAN+rVV10 can choose the wrong magnetic order, or give one to a crystal that really has none."], "caution": "Some of these results are doubtful; see the notes after them.", "values": {"refractive_index_at_long_wavelengths": 2.37, "electronic_permittivity": 5.59, "refractive_index_at_589_nm": 2.51, "refractive_index_at_589_nm_by_polarisation": {"along a": 2.53, "along b": 2.49, "along c": 2.51}, "birefringence_at_long_wavelengths": 0.018, "birefringence_at_589_nm": 0.037, "abbe_number": null, "onset_of_direct_absorption_at_1_per_μm_eV": 2.31, "onset_above_band_gap_eV": 0.14, "onset_of_direct_absorption_at_10_per_μm_eV": 4.47, "direct_absorption_at_589_nm_per_μm": 0, "efficiency_of_an_ideal_solar_cell_0.5_μm_thick_by_direct_absorption_percent": 14.1}, "structure": {"cell": {"a": 8.31, "b": 8.141, "c": 11.593}, "sites": [["Na", "4e", 0, 0.25, 0.622], ["Bi", "4a", 0, 0, 0], ["Pa", "4c", 0.25, 0.25, 0.25], ["S", "8h", 0, 0.0267, 0.2427], ["S", "8i", 0.2331, 0.25, 0.0154]], "relaxed_in": "r²SCAN+rVV10", "starting_structure": "a calculated one from the Alexandria database"}, "ground_state": {"method": "r²SCAN+rVV10", "program": "dft", "energy_above_hull_meV_per_atom": 80, "magnetic_order": "antiferromagnetic", "kind_of_order_is_decided_in_this_method": false}, "notes_on_the_results": {"notes": ["Spin–orbit coupling takes much of r²SCAN+rVV10's gap, so this spectrum, which lacks it, may be far from the real one.", "Every transition is moved up by 1.39 eV, which makes the least direct gap 2.19 eV, as in HSE06. That is also its band gap, to within 0.02 eV.", "The transition across r²SCAN+rVV10's least direct gap is forbidden or nearly so: its Kane energy 2|p|²/m is under 0.01 eV. The first transition at that point whose mean Kane energy is 1 eV or more lies 2.52 eV higher.", "Some polarisation reaches 1 per μm at 2.23 eV, and at 2.39 eV all of them do, a spread of 0.16 eV. By axis, it is first reached at 2.23 eV along a, 2.39 eV along b and 2.31 eV along c.", "Up to 9 eV, the mean ε₂, smoothed by 0.1 eV, has peaks of 0.41 at 3.3 eV, 13 at 5.5 eV and 10 at 6.5 eV.", "The mean index rises by 0.0897 from 656 to 486 nm, for an Abbe number of 16.9, which doesn't count, since the crystal absorbs at or near those wavelengths.", "Sunlight (AM1.5G) offers 11.1 mA/cm² above the band gap of 2.18 eV, of which a film 500 nm thick on a mirror, with no reflection at its front, absorbs 8.2. With only the radiative loss of a perfect absorber with that gap, a film's efficiency would be 14.1%. That is as uncertain as the absorption near the edge.", "The shift exceeds the gap that it corrects, so the strength of the absorption near the edge is uncertain. Where that absorption is strong, the index is uncertain too, even at long wavelengths. In a magnet one shift for all transitions is crude, and those within an ion's own shell, which colour many such crystals, are missing. With Bi and Pa, spin–orbit coupling could lower the edge by anything from almost nothing to about 1.2 eV, and no value from this spectrum is corrected for that. If p, d or f levels of Bi and Pa form a band edge, spin–orbit coupling mixes them, which can brighten a weak or forbidden transition, though not one that parity forbids, and can shrink the spread between polarisations. r²SCAN+rVV10 misplaces the f levels of Pa, so the transitions from or to them are unreliable.", "The remaining notes are on the crystal's structure and ground state.", "The ground state's moments on protactinium are the spins alone, without the orbital moments that spin–orbit coupling brings. The real moments on protactinium, and their order, may be quite different, or they may vanish.", "The magnetic order is undecided, since the lowest states are too close to rank with confidence.", "The gap depends on the order: in r²SCAN+rVV10 and on the same k-points, another state, with a net moment of 1.0 μB per formula unit, has a gap that is 0.22 eV narrower."]}, "run_times": {"this_property": ["HSE06 single point with band energies, 2 runs (28 atoms, 12 k-points, bands at 8 k-points, spin-polarised): 8.0 to 13 min each on 32 vCPUs.", "PBEsol+U single point, 2 runs (28 atoms, 4 k-points, spin-polarised): 14 s to 3.4 min each on 4 vCPUs (AMD EPYC).", "PBEsol+U search for the lowest filling of the orbitals (28 atoms, 4 k-points, spin-polarised, light settings): 2.3 min on 4 vCPUs (AMD EPYC).", "r²SCAN+rVV10 single point with independent-particle optics, 2 runs (28 atoms, 64 k-points, spin-polarised): 4.1 min (1 k-point for the optics, 91 empty bands) and 61 min (187 empty bands, k·p interpolation between the k-points) on 16 vCPUs (Intel Xeon).", "Together these used 29 vCPU-hours."]}}